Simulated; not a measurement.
{"pair": "N–Cd", "atomic_numbers": [7, 48], "series": ["Short-range repulsion between N and another atom", "Short-range repulsion between Cd and another atom"], "about": "The energy of two neutral atoms as they're pushed together, over that of the separate atoms in the same method. It sets how an ion scatters and slows in plasma etching, sputtering and implantation. Each value is that of the lowest electronic state found with the nuclei at rest. A real collision can be too fast to stay in that state, and can eject electrons, and in a solid the neighbours change the last few eV.", "method": "All-electron calculations in PySCF, spin-unrestricted, with scalar relativity (spin-free X2C), Gaussian nuclei, density fitting and no spin–orbit coupling. The basis is Dyall's uncontracted all-electron triple-zeta one, to which we added even-tempered diffuse functions, and d and f functions in its gaps. It has no counterpoise correction. Of the functionals, r²SCAN is the main one, and only ωB97M-V has a term for dispersion.", "search": "At each distance r²SCAN searched the spins and the numbers of filled σ, π, δ and φ orbitals, in the like double-zeta basis, with real orbitals and the symmetry C2v. It moved one electron at a time, tried the neighbouring distances' configurations and orbitals, and tried opposite spins on the two atoms. The other methods ranked up to twelve of its configurations within 2 eV of its lowest, in that basis. Its own lowest few and each of theirs were then run in the triple-zeta basis, where each method gives its lowest. They all start from r²SCAN's orbitals, so they can miss a state that it puts higher or lacks, as where Hartree–Fock would part the two spins further, or slide into another of the same symmetry. No solution's stability was tested, so one may be a saddle point, and too high. For each free atom, up to eight within 2 eV were run in every method. A d-block atom was also run from every high-spin filling of its s and d orbitals, and of their hybrids. Under about 100 eV, Hartree–Fock then made a like search of its own for the pair, and gives the lower of its two results. MP2 and CCSD(T) weren't run on that search's states.", "correlated_methods": "CCSD(T) is unrestricted MP2 in the triple-zeta basis, plus the difference between CCSD(T) and MP2 in the double-zeta one, without its highest empty orbitals. For the pair it's the lowest over the configurations that are lowest in r²SCAN, ωB97M-V or MP2. A run with an amplitude over 0.6 has broken down, and isn't counted, for the pair or for an atom. CCSD(T) also needs the same Hartree–Fock determinant in both bases. So under 100 eV it isn't given where a jump in the difference between their MP2 correlation energies suggests otherwise, as at about 0.2% of points. MP2 and CCSD(T) correlate the outer 25 of the 55 electrons, and are given only at distances where a gap still lies between those and the rest. In MP2 tests of four heavy pairs that freeze shallow shells, that raised the repulsion by up to 4% at 20 to 110 eV, and by up to 16% at a few eV.", "formulas": "ZBL, Kr–C and Molière aren't calculations of this pair. They're the general screened Coulomb formulas that simulators of sputtering and implantation use, with the last two on Firsov's screening length, as in SDTrimSP's manual (Mutzke et al., report IPP 2019-02).", "numerical_checks": "A sample of 89 pairs was searched again, about twice as widely. Atoms with open d shells are the hardest to search, and there is one such atom in 39 of those pairs, and two in 14. Of the sample's 1845 distances, the second search was over 0.05 eV lower at 5 (at worst by 0.08 eV, for Mg–La at 2.2 Å, or 4% of its energy of 2.11 eV), and the first at 4 (at worst by 0.12 eV, for Br–Zr at 2 Å, or 7.1% of its energy of -1.67 eV). At 24 test geometries of 12 pairs, a much finer grid, exact integrals on the same density, and dropping fewer nearly dependent functions each moved r²SCAN's repulsion by at most 0.004 eV, and at most 0.7%.", "lab_check": "This sort of pair hasn't been checked against measurements, which we have only for pairs of noble gases. Pairs of noble gases missed our check against 26 curves of 14 pairs, which were fitted to the scattering of fast beams between 1954 and 1974, and mostly come from one review (Leonas, Sov. Phys. Usp. 15, 266 (1973)). At the middles of those curves, from 0.4 to 78 eV, r²SCAN's closest approach is off by a mean 5.4% (the mark was 5%, the signed mean is +3.7% and the worst 13%), CCSD(T)'s by 5.4% and the ZBL formula's by 9.7%. In its changes between pairs, of a mean 0.61 Å, r²SCAN is off by 21% (the mark was a third), with the right sign in 219 of the 222 over 0.1 Å.", "free_atoms_in_r²SCAN": {"N": {"spin": 3, "highest_filled_level_eV": -8.89}, "Cd": {"spin": 0, "highest_filled_level_eV": -5.84}}, "energies_eV": [{"distance_Å": 0.15, "r²SCAN": 10999.6, "LDA": 10988.7, "PBE0": 10997.5, "ωB97M-V": 10999.6, "Hartree–Fock": 11006.2, "MP2": 11003.2, "CCSD(T)": 11003.5, "ZBL": 11113.1, "Kr–C": 10896.8, "Molière": 10459.7}, {"distance_Å": 0.2, "r²SCAN": 6428.1, "LDA": 6418.3, "PBE0": 6427.1, "ωB97M-V": 6429.1, "Hartree–Fock": 6436.2, "MP2": 6433.7, "CCSD(T)": 6433.9, "ZBL": 6375.6, "Kr–C": 6272.3, "Molière": 6073.9}, {"distance_Å": 0.25, "r²SCAN": 4005.7, "LDA": 3997.4, "PBE0": 4004.8, "ωB97M-V": 4006.2, "Hartree–Fock": 4011.8, "MP2": 4009.4, "CCSD(T)": 4009.5, "ZBL": 3973.0, "Kr–C": 3938.9, "Molière": 3884.4}, {"distance_Å": 0.3, "r²SCAN": 2617.7, "LDA": 2610.5, "PBE0": 2617.1, "ωB97M-V": 2618.3, "Hartree–Fock": 2622.7, "MP2": 2620.2, "CCSD(T)": 2620.4, "ZBL": 2617.6, "Kr–C": 2616.8, "Molière": 2651.5}, {"distance_Å": 0.35, "r²SCAN": 1793.8, "LDA": 1787.3, "PBE0": 1793.3, "ωB97M-V": 1794.4, "Hartree–Fock": 1798.0, "MP2": 1795.7, "CCSD(T)": 1795.9, "ZBL": 1797.0, "Kr–C": 1808.9, "Molière": 1894.8}, {"distance_Å": 0.4, "r²SCAN": 1282.5, "LDA": 1276.7, "PBE0": 1282.1, "ωB97M-V": 1283.2, "Hartree–Fock": 1286.2, "MP2": 1284.2, "CCSD(T)": 1284.3, "ZBL": 1274.0, "Kr–C": 1288.5, "Molière": 1399.6}, {"distance_Å": 0.45, "r²SCAN": 943.6, "LDA": 938.3, "PBE0": 943.1, "ωB97M-V": 944.1, "Hartree–Fock": 946.9, "MP2": 945.2, "CCSD(T)": 945.2, "ZBL": 926.9, "Kr–C": 940.0, "Molière": 1059.1}, {"distance_Å": 0.5, "r²SCAN": 699.9, "LDA": 695.1, "PBE0": 699.4, "ωB97M-V": 700.3, "Hartree–Fock": 702.7, "MP2": 701.3, "CCSD(T)": 701.3, "ZBL": 689.0, "Kr–C": 699.3, "Molière": 816.1}, {"distance_Å": 0.6, "r²SCAN": 386.8, "LDA": 383.0, "PBE0": 386.3, "ωB97M-V": 386.9, "Hartree–Fock": 388.9, "MP2": 387.4, "CCSD(T)": 387.6, "ZBL": 400.6, "Kr–C": 405.9, "Molière": 503.5}, {"distance_Å": 0.7, "r²SCAN": 220.4, "LDA": 217.3, "PBE0": 220.1, "ωB97M-V": 220.5, "Hartree–Fock": 222.7, "MP2": 220.8, "CCSD(T)": 221.1, "ZBL": 245.2, "Kr–C": 247.7, "Molière": 321.8}, {"distance_Å": 0.8, "r²SCAN": 131.2, "LDA": 128.5, "PBE0": 131.0, "ωB97M-V": 131.3, "Hartree–Fock": 134.1, "MP2": 131.4, "CCSD(T)": 132.0, "ZBL": 156.0, "Kr–C": 157.1, "Molière": 210.5}, {"distance_Å": 0.9, "r²SCAN": 80.98, "LDA": 78.57, "PBE0": 80.9, "ωB97M-V": 81.05, "Hartree–Fock": 84.25, "MP2": 81.08, "CCSD(T)": 81.72, "ZBL": 102.2, "Kr–C": 102.7, "Molière": 140.1}, {"distance_Å": 1.0, "r²SCAN": 51.07, "LDA": 48.87, "PBE0": 51.06, "ωB97M-V": 51.2, "Hartree–Fock": 54.62, "MP2": 51.17, "CCSD(T)": 51.8, "ZBL": 68.61, "Kr–C": 68.64, "Molière": 94.41}, {"distance_Å": 1.1, "r²SCAN": 32.45, "LDA": 30.45, "PBE0": 32.52, "ωB97M-V": 32.68, "Hartree–Fock": 36.21, "MP2": 32.58, "CCSD(T)": 33.17, "ZBL": 46.98, "Kr–C": 46.74, "Molière": 64.29}, {"distance_Å": 1.2, "r²SCAN": 20.55, "LDA": 18.74, "PBE0": 20.71, "ωB97M-V": 20.89, "Hartree–Fock": 24.47, "MP2": 20.69, "CCSD(T)": 21.27, "ZBL": 32.72, "Kr–C": 32.28, "Molière": 44.15}, {"distance_Å": 1.3, "r²SCAN": 12.88, "LDA": 11.25, "PBE0": 13.08, "ωB97M-V": 13.28, "Hartree–Fock": 16.73, "MP2": 13.45, "CCSD(T)": 13.56, "ZBL": 23.15, "Kr–C": 22.55, "Molière": 30.53}, {"distance_Å": 1.4, "r²SCAN": 7.929, "LDA": 6.471, "PBE0": 8.158, "ωB97M-V": 8.366, "Hartree–Fock": 11.4, "MP2": 8.047, "CCSD(T)": 8.546, "ZBL": 16.6, "Kr–C": 15.9, "Molière": 21.24}, {"distance_Å": 1.5, "r²SCAN": 4.783, "LDA": 3.483, "PBE0": 5.007, "ωB97M-V": 5.208, "Hartree–Fock": 7.782, "MP2": 4.897, "CCSD(T)": 5.325, "ZBL": 12.06, "Kr–C": 11.29, "Molière": 14.85}, {"distance_Å": 1.6, "r²SCAN": 2.833, "LDA": 1.675, "PBE0": 3.038, "ωB97M-V": 3.224, "Hartree–Fock": 5.284, "MP2": 2.983, "CCSD(T)": 3.304, "ZBL": 8.872, "Kr–C": 8.068, "Molière": 10.43}, {"distance_Å": 1.8, "r²SCAN": 0.895, "LDA": 0.117, "PBE0": 1.023, "ωB97M-V": 1.141, "Hartree–Fock": 2.304, "MP2": 1.52, "CCSD(T)": 1.45, "ZBL": 4.955, "Kr–C": 4.18, "Molière": 5.206}, {"distance_Å": 2.0, "r²SCAN": -0.025, "LDA": -0.457, "PBE0": 0.09, "ωB97M-V": 0.189, "Hartree–Fock": 1.168, "MP2": 0.619, "CCSD(T)": 0.482, "ZBL": 2.875, "Kr–C": 2.197, "Molière": 2.63}, {"distance_Å": 2.2, "r²SCAN": -0.276, "LDA": -0.632, "PBE0": -0.166, "ωB97M-V": -0.073, "Hartree–Fock": 0.742, "MP2": 0.347, "CCSD(T)": 0.187, "ZBL": 1.721, "Kr–C": 1.168, "Molière": 1.342}], "closest_approach": {"about": "The turning point of a head-on collision with that energy in the centre-of-mass frame, by interpolating each method's energies.", "values": [{"energy_eV": 1, "distance_Å": {"r²SCAN": 1.784, "LDA": 1.662, "PBE0": 1.803, "ωB97M-V": 1.82, "Hartree–Fock": 2.06, "MP2": 1.892, "CCSD(T)": 1.87, "ZBL": 2.424, "Kr–C": 2.25, "Molière": 2.288}, "formulas'_errors_in_%_of_r²SCAN's_distance": {"ZBL": 35.8, "Kr–C": 26.1, "Molière": 28.2}, "of_the_methods_but_Hartree–Fock": {"spread_in_%_of_r²SCAN's_distance": 12.8, "against_ZBL": "all stop the atoms closer together"}}, {"energy_eV": 3, "distance_Å": {"r²SCAN": 1.589, "LDA": 1.522, "PBE0": 1.602, "ωB97M-V": 1.615, "Hartree–Fock": 1.734, "MP2": 1.599, "CCSD(T)": 1.622, "ZBL": 1.984, "Kr–C": 1.903, "Molière": 1.961}, "formulas'_errors_in_%_of_r²SCAN's_distance": {"ZBL": 24.8, "Kr–C": 19.7, "Molière": 23.4}, "of_the_methods_but_Hartree–Fock": {"spread_in_%_of_r²SCAN's_distance": 6.3, "against_ZBL": "all stop the atoms closer together"}}, {"energy_eV": 10, "distance_Å": {"r²SCAN": 1.353, "LDA": 1.322, "PBE0": 1.357, "ωB97M-V": 1.362, "Hartree–Fock": 1.434, "MP2": 1.358, "CCSD(T)": 1.366, "ZBL": 1.561, "Kr–C": 1.536, "Molière": 1.612}, "formulas'_errors_in_%_of_r²SCAN's_distance": {"ZBL": 15.4, "Kr–C": 13.6, "Molière": 19.2}, "of_the_methods_but_Hartree–Fock": {"spread_in_%_of_r²SCAN's_distance": 3.3, "against_ZBL": "all stop the atoms closer together"}}, {"energy_eV": 30, "distance_Å": {"r²SCAN": 1.117, "LDA": 1.103, "PBE0": 1.118, "ωB97M-V": 1.119, "Hartree–Fock": 1.148, "MP2": 1.118, "CCSD(T)": 1.123, "ZBL": 1.225, "Kr–C": 1.22, "Molière": 1.305}, "formulas'_errors_in_%_of_r²SCAN's_distance": {"ZBL": 9.6, "Kr–C": 9.2, "Molière": 16.8}, "of_the_methods_but_Hartree–Fock": {"spread_in_%_of_r²SCAN's_distance": 1.7, "against_ZBL": "all stop the atoms closer together"}}, {"energy_eV": 100, "distance_Å": {"r²SCAN": 0.856, "LDA": 0.85, "PBE0": 0.855, "ωB97M-V": 0.856, "Hartree–Fock": 0.862, "MP2": 0.856, "CCSD(T)": 0.857, "ZBL": 0.905, "Kr–C": 0.906, "Molière": 0.985}, "formulas'_errors_in_%_of_r²SCAN's_distance": {"ZBL": 5.8, "Kr–C": 5.9, "Molière": 15.2}, "of_the_methods_but_Hartree–Fock": {"spread_in_%_of_r²SCAN's_distance": 0.8, "against_ZBL": "all stop the atoms closer together"}}, {"energy_eV": 300, "distance_Å": {"r²SCAN": 0.644, "LDA": 0.642, "PBE0": 0.644, "ωB97M-V": 0.644, "Hartree–Fock": 0.646, "MP2": 0.645, "CCSD(T)": 0.645, "ZBL": 0.658, "Kr–C": 0.66, "Molière": 0.716}, "formulas'_errors_in_%_of_r²SCAN's_distance": {"ZBL": 2.1, "Kr–C": 2.5, "Molière": 11.1}, "of_the_methods_but_Hartree–Fock": {"spread_in_%_of_r²SCAN's_distance": 0.4, "against_ZBL": "all stop the atoms closer together"}}, {"energy_eV": 1000, "distance_Å": {"r²SCAN": 0.4404, "LDA": 0.4395, "PBE0": 0.4403, "ωB97M-V": 0.4405, "Hartree–Fock": 0.4409, "MP2": 0.4407, "CCSD(T)": 0.4407, "ZBL": 0.4377, "Kr–C": 0.4399, "Molière": 0.4608}, "formulas'_errors_in_%_of_r²SCAN's_distance": {"ZBL": -0.6, "Kr–C": -0.1, "Molière": 4.6}, "of_the_methods_but_Hartree–Fock": {"spread_in_%_of_r²SCAN's_distance": 0.3, "against_ZBL": "all stop the atoms farther apart"}}, {"energy_eV": 3000, "distance_Å": {"r²SCAN": 0.2833, "LDA": 0.283, "PBE0": 0.2833, "ωB97M-V": 0.2834, "Hartree–Fock": 0.2835, "MP2": 0.2834, "CCSD(T)": 0.2835, "ZBL": 0.283, "Kr–C": 0.2827, "Molière": 0.2831}, "formulas'_errors_in_%_of_r²SCAN's_distance": {"ZBL": -0.1, "Kr–C": -0.2, "Molière": -0.1}, "of_the_methods_but_Hartree–Fock": {"spread_in_%_of_r²SCAN's_distance": 0.1, "against_ZBL": "they disagree on the sign"}}]}, "momentum_transfer_cross_section": {"about": "The classical scattering integral of 1 − cos θ over the impact area, at that energy in the centre-of-mass frame, by our own quadrature. A calculated curve counts only where it's positive, so the pair's attraction is left out. The nuclear stopping is the energy that the moving atom loses to one at rest, integrated over the impact area, and so is that area times half its loss in a head-on collision. It's for the elements' mean masses, and leaves out electronic stopping.", "values": [{"energy_eV": 100, "area_Å²": {"r²SCAN": 2.74, "LDA": 2.7, "PBE0": 2.74, "ωB97M-V": 2.74, "MP2": 2.74, "CCSD(T)": 2.75, "ZBL": 3.12, "Kr–C": 3.13, "Molière": 3.66}, "formulas'_errors_in_%_of_r²SCAN's_area": {"ZBL": 13.8, "Kr–C": 14.0, "Molière": 33.5}, "nuclear_stopping": {"N on Cd": {"energy_in_the_laboratory_eV": 112, "eV_Å²": {"r²SCAN": 60.7, "ZBL": 69.1}}, "Cd on N": {"energy_in_the_laboratory_eV": 903, "eV_Å²": {"r²SCAN": 488.0, "ZBL": 555.0}}}}, {"energy_eV": 300, "area_Å²": {"r²SCAN": 1.59, "LDA": 1.58, "PBE0": 1.59, "ωB97M-V": 1.59, "MP2": 1.59, "CCSD(T)": 1.6, "ZBL": 1.71, "Kr–C": 1.72, "Molière": 2.04}, "formulas'_errors_in_%_of_r²SCAN's_area": {"ZBL": 7.3, "Kr–C": 8.0, "Molière": 28.1}, "nuclear_stopping": {"N on Cd": {"energy_in_the_laboratory_eV": 337, "eV_Å²": {"r²SCAN": 106.0, "ZBL": 114.0}}, "Cd on N": {"energy_in_the_laboratory_eV": 2708, "eV_Å²": {"r²SCAN": 851.0, "ZBL": 913.0}}}}, {"energy_eV": 1000, "area_Å²": {"r²SCAN": 0.799, "LDA": 0.796, "PBE0": 0.798, "ωB97M-V": 0.799, "MP2": 0.799, "CCSD(T)": 0.799, "ZBL": 0.797, "Kr–C": 0.805, "Molière": 0.918}, "formulas'_errors_in_%_of_r²SCAN's_area": {"ZBL": -0.2, "Kr–C": 0.8, "Molière": 15.0}, "nuclear_stopping": {"N on Cd": {"energy_in_the_laboratory_eV": 1125, "eV_Å²": {"r²SCAN": 177.0, "ZBL": 177.0}}, "Cd on N": {"energy_in_the_laboratory_eV": 9026, "eV_Å²": {"r²SCAN": 1420.0, "ZBL": 1420.0}}}}, {"energy_eV": 3000, "area_Å²": {"r²SCAN": 0.357, "LDA": 0.356, "PBE0": 0.357, "ωB97M-V": 0.357, "MP2": 0.357, "CCSD(T)": 0.357, "ZBL": 0.355, "Kr–C": 0.357, "Molière": 0.375}, "formulas'_errors_in_%_of_r²SCAN's_area": {"ZBL": -0.6, "Kr–C": 0.0, "Molière": 5.1}, "nuclear_stopping": {"N on Cd": {"energy_in_the_laboratory_eV": 3374, "eV_Å²": {"r²SCAN": 237.0, "ZBL": 236.0}}, "Cd on N": {"energy_in_the_laboratory_eV": 27077, "eV_Å²": {"r²SCAN": 1900.0, "ZBL": 1890.0}}}}]}, "electronic_states": {"about": "In r²SCAN. The screening is the energy as a share of the bare nuclei's repulsion. The spin is the excess of electrons with one spin over those with the other, or 2S. Where S² is well over S(S + 1), the determinant mixes several spin states, and its spin needn't be the true ground state's. Other methods' spins are given where their lowest configuration's differs. A dipole is positive if the second atom's end is. The next configuration's energy is over the lowest's, and is given only where one that was run lies within 1 eV. It has to differ in its numbers of σ, π, δ or φ electrons, or of doubly filled orbitals.", "values": [{"distance_Å": 0.15, "screening": 0.341, "electrons": "24 σ, 23 π, 8 δ", "spin": 1, "S²": 0.76, "highest_filled_level_eV": -6.22, "dipole_D": -0.57, "starts_tried": 5}, {"distance_Å": 0.2, "screening": 0.266, "electrons": "24 σ, 23 π, 8 δ", "spin": 1, "S²": 0.76, "highest_filled_level_eV": -6.11, "dipole_D": -0.39, "starts_tried": 6}, {"distance_Å": 0.25, "screening": 0.207, "electrons": "24 σ, 23 π, 8 δ", "spin": 1, "S²": 0.76, "highest_filled_level_eV": -6.24, "dipole_D": -0.24, "next_configuration_eV": 0.36, "starts_tried": 9}, {"distance_Å": 0.3, "screening": 0.162, "electrons": "23 σ, 24 π, 8 δ", "spin": 1, "S²": 0.76, "highest_filled_level_eV": -6.04, "dipole_D": 2.1, "next_configuration_eV": 0.35, "starts_tried": 8}, {"distance_Å": 0.35, "screening": 0.13, "electrons": "23 σ, 24 π, 8 δ", "spin": 1, "S²": 0.75, "highest_filled_level_eV": -6.18, "dipole_D": 1.66, "next_configuration_eV": 0.66, "starts_tried": 6}, {"distance_Å": 0.4, "screening": 0.106, "electrons": "23 σ, 24 π, 8 δ", "spin": 1, "S²": 0.76, "highest_filled_level_eV": -6.19, "dipole_D": 0.98, "next_configuration_eV": 0.48, "starts_tried": 6}, {"distance_Å": 0.45, "screening": 0.0878, "electrons": "24 σ, 23 π, 8 δ", "spin": 1, "S²": 0.76, "highest_filled_level_eV": -5.99, "dipole_D": -2.62, "next_configuration_eV": 0.57, "starts_tried": 6}, {"distance_Å": 0.5, "screening": 0.0723, "electrons": "24 σ, 23 π, 8 δ", "spin": 1, "S²": 0.76, "highest_filled_level_eV": -5.53, "dipole_D": -2.05, "starts_tried": 7}, {"distance_Å": 0.6, "screening": 0.048, "electrons": "24 σ, 23 π, 8 δ", "spin": 1, "S²": 0.76, "highest_filled_level_eV": -5.34, "dipole_D": -1.82, "starts_tried": 6}, {"distance_Å": 0.7, "screening": 0.0319, "electrons": "24 σ, 23 π, 8 δ", "spin": 1, "S²": 0.76, "highest_filled_level_eV": -5.4, "dipole_D": -1.91, "starts_tried": 6}, {"distance_Å": 0.8, "screening": 0.0217, "electrons": "24 σ, 23 π, 8 δ", "spin": 1, "S²": 0.75, "highest_filled_level_eV": -5.5, "dipole_D": -1.76, "starts_tried": 6}, {"distance_Å": 0.9, "screening": 0.0151, "electrons": "24 σ, 23 π, 8 δ", "spin": 1, "S²": 0.75, "highest_filled_level_eV": -5.63, "dipole_D": -1.33, "starts_tried": 6}, {"distance_Å": 1.0, "screening": 0.0106, "electrons": "24 σ, 23 π, 8 δ", "spin": 1, "S²": 0.75, "highest_filled_level_eV": -5.79, "dipole_D": -0.67, "next_configuration_eV": 0.8, "starts_tried": 6}, {"distance_Å": 1.1, "screening": 0.00738, "electrons": "24 σ, 23 π, 8 δ", "spin": 1, "S²": 0.75, "highest_filled_level_eV": -5.91, "dipole_D": 0.12, "next_configuration_eV": 0.7, "starts_tried": 6}, {"distance_Å": 1.2, "screening": 0.0051, "electrons": "24 σ, 23 π, 8 δ", "spin": 1, "S²": 0.75, "highest_filled_level_eV": -5.94, "dipole_D": 0.95, "next_configuration_eV": 0.78, "starts_tried": 6}, {"distance_Å": 1.3, "screening": 0.00346, "electrons": "24 σ, 23 π, 8 δ", "spin": 1, "S²": 0.76, "highest_filled_level_eV": -5.85, "dipole_D": 1.77, "next_configuration_eV": 0.99, "starts_tried": 9}, {"distance_Å": 1.4, "screening": 0.00229, "electrons": "24 σ, 23 π, 8 δ", "spin": 1, "S²": 0.76, "highest_filled_level_eV": -5.67, "dipole_D": 2.5, "starts_tried": 10}, {"distance_Å": 1.5, "screening": 0.00148, "electrons": "24 σ, 23 π, 8 δ", "spin": 1, "S²": 0.77, "highest_filled_level_eV": -5.45, "dipole_D": 3.11, "starts_tried": 12}, {"distance_Å": 1.6, "screening": 0.000937, "electrons": "24 σ, 23 π, 8 δ", "spin": 1, "S²": 0.79, "highest_filled_level_eV": -5.22, "dipole_D": 3.57, "spin_in_other_methods": {"Hartree–Fock": 3}, "next_configuration_eV": 0.59, "starts_tried": 12}, {"distance_Å": 1.8, "screening": 0.000333, "electrons": "25 σ, 22 π, 8 δ", "spin": 3, "S²": 3.77, "highest_filled_level_eV": -4.94, "dipole_D": 0.82, "spin_in_other_methods": {"LDA": 1}, "next_configuration_eV": 0.15, "starts_tried": 14}, {"distance_Å": 2.0, "screening": -1.03e-05, "electrons": "25 σ, 22 π, 8 δ", "spin": 3, "S²": 3.77, "highest_filled_level_eV": -5.17, "dipole_D": 1.08, "next_configuration_eV": 0.7, "starts_tried": 9}, {"distance_Å": 2.2, "screening": -0.000125, "electrons": "25 σ, 22 π, 8 δ", "spin": 3, "S²": 3.78, "highest_filled_level_eV": -5.37, "dipole_D": 1.19, "starts_tried": 9}]}, "convergence_with_the_basis": [{"distance_Å": 0.3, "r²SCAN_eV": {"double_zeta": 2628.8, "triple_zeta": 2617.7, "quadruple_zeta": 2616.6}, "triple_over_quadruple_in_%": 0.0}, {"distance_Å": 0.6, "r²SCAN_eV": {"double_zeta": 392.8, "triple_zeta": 386.8, "quadruple_zeta": 386.0}, "triple_over_quadruple_in_%": 0.2}, {"distance_Å": 1.1, "r²SCAN_eV": {"double_zeta": 33.45, "triple_zeta": 32.45, "quadruple_zeta": 32.32}, "triple_over_quadruple_in_%": 0.4}, {"distance_Å": 1.6, "r²SCAN_eV": {"double_zeta": 2.975, "triple_zeta": 2.833, "quadruple_zeta": 2.824}, "triple_over_quadruple_in_%": 0.3}], "against_VASP": {"about": "How close VASP's PAW files can come. These are other runs than those above: r²SCAN without spin and with Fermi smearing of 0.3 eV, for the pair and its atoms, so that both codes treat spin and occupations alike. The values are free energies. VASP had its PBE-made files, a cubic box of 11 Å and the stated cutoff. Its error is against PySCF with all electrons, and includes those of its frozen cores, its overlapping spheres, its cutoff and its box, and that of PySCF's basis. The box's reached 3.5% in tests with Cs, at 3 eV. VASP's error is given as a percentage only where the all-electron repulsion is over 3 eV. A null is a run that didn't converge or finish, as VASP's may not where its spheres overlap far.", "values": [{"distance_Å": 0.7, "all_electrons_eV": 217.1, "VASP_eV": {"N and Cd at 400 eV": 225.1, "N_h_GW and Cd_sv_GW at 900 eV": 231.8}, "error_in_%": {"N and Cd at 400 eV": 3.7, "N_h_GW and Cd_sv_GW at 900 eV": 6.8}}, {"distance_Å": 0.8, "all_electrons_eV": 127.9, "VASP_eV": {"N and Cd at 400 eV": 142.3, "N_h_GW and Cd_sv_GW at 900 eV": 135.8}, "error_in_%": {"N and Cd at 400 eV": 11.3, "N_h_GW and Cd_sv_GW at 900 eV": 6.2}}, {"distance_Å": 0.9, "all_electrons_eV": 77.6, "VASP_eV": {"N and Cd at 400 eV": 90.06, "N_h_GW and Cd_sv_GW at 900 eV": 81.36}, "error_in_%": {"N and Cd at 400 eV": 16.1, "N_h_GW and Cd_sv_GW at 900 eV": 4.9}}, {"distance_Å": 1.0, "all_electrons_eV": 47.71, "VASP_eV": {"N and Cd at 400 eV": 56.46, "N_h_GW and Cd_sv_GW at 900 eV": 49.32}, "error_in_%": {"N and Cd at 400 eV": 18.3, "N_h_GW and Cd_sv_GW at 900 eV": 3.4}}, {"distance_Å": 1.1, "all_electrons_eV": 29.13, "VASP_eV": {"N and Cd at 400 eV": 34.68, "N_h_GW and Cd_sv_GW at 900 eV": 29.76}, "error_in_%": {"N and Cd at 400 eV": 19.0, "N_h_GW and Cd_sv_GW at 900 eV": 2.1}}, {"distance_Å": 1.2, "all_electrons_eV": 17.3, "VASP_eV": {"N and Cd at 400 eV": 20.59, "N_h_GW and Cd_sv_GW at 900 eV": 17.53}, "error_in_%": {"N and Cd at 400 eV": 19.0, "N_h_GW and Cd_sv_GW at 900 eV": 1.3}}, {"distance_Å": 1.3, "all_electrons_eV": 9.71, "VASP_eV": {"N and Cd at 400 eV": 11.57, "N_h_GW and Cd_sv_GW at 900 eV": 9.798}, "error_in_%": {"N and Cd at 400 eV": 19.2, "N_h_GW and Cd_sv_GW at 900 eV": 0.9}}, {"distance_Å": 1.4, "all_electrons_eV": 4.845, "VASP_eV": {"N and Cd at 400 eV": 5.879, "N_h_GW and Cd_sv_GW at 900 eV": 4.881}, "error_in_%": {"N and Cd at 400 eV": 21.3, "N_h_GW and Cd_sv_GW at 900 eV": 0.7}}, {"distance_Å": 1.5, "all_electrons_eV": 1.771, "VASP_eV": {"N and Cd at 400 eV": 2.355, "N_h_GW and Cd_sv_GW at 900 eV": 1.786}}, {"distance_Å": 1.6, "all_electrons_eV": -0.119, "VASP_eV": {"N and Cd at 400 eV": 0.223, "N_h_GW and Cd_sv_GW at 900 eV": -0.112}}, {"distance_Å": 1.8, "all_electrons_eV": -1.828, "VASP_eV": {"N and Cd at 400 eV": -1.695, "N_h_GW and Cd_sv_GW at 900 eV": -1.823}}, {"distance_Å": 2.0, "all_electrons_eV": -2.178, "VASP_eV": {"N and Cd at 400 eV": -2.117, "N_h_GW and Cd_sv_GW at 900 eV": -2.173}}]}, "run_times": ["a free atom's levels in PySCF, in r²SCAN and then Hartree–Fock, to choose its frozen core, 2 runs (1 atoms): 2 to 3 s each on 16 vCPUs (AMD EPYC).", "all-electron runs of a free atom in PySCF: a search of its configurations in r²SCAN, and then LDA, PBE0, ωB97M-V, Hartree–Fock, MP2 and CCSD(T), 2 runs (1 atoms): 7 to 22 s each on 16 vCPUs (AMD EPYC).", "all-electron runs of the pair at each distance in PySCF: a search of its configurations in r²SCAN, and then LDA, PBE0, ωB97M-V, Hartree–Fock, MP2 and CCSD(T) (2 atoms): 981 s on 32 vCPUs (Intel Xeon).", "a search of the pair's configurations, in all-electron Hartree–Fock in PySCF (2 atoms): 463 s on 16 vCPUs (AMD EPYC).", "all-electron r²SCAN single points without spin in PySCF, of the pair and its atoms (2 atoms): 90 s on 16 vCPUs (AMD EPYC)."]}